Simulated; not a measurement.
{"what": "The passage of one C atom through monolayer 1H-MoS₂ with one S vacancy in the upper face.", "series": ["Non-metal atoms through monolayer 1H-MoS₂ with one S vacancy in the upper face (the atom changes)", "C atoms through openings in monolayer 1H-MoS₂ (the opening changes)", "C atoms through sheets with one chalcogen vacancy in the upper face (the sheet changes)"], "method": "Plane-wave PAW DFT in VASP 6.6.1, with Gaussian smearing of 0.01 eV, and a correction of the energy for the cell's dipole. Structures, and every value that names no other method, are from r²SCAN+rVV10 on Γ alone, at its own lattice constant. Structures, paths and vibrations are on quicker settings (450 eV, coarser grids and softer datasets), and the values under energies are single points at 500 eV. At each minimum and top the next lower total moment was tried too. So was the next higher, if the free guest and the empty sheet have that much, if moments were opposed, or if the gap for turning a spin was under 1.2 eV. Where a low-lying state had two or more unpaired electrons on separate atoms, one start with those opposed was tried as well. The values of HSE06+D3(BJ), rev-vdW-DF2, RPBE+D3(0) are single points at those structures, from r²SCAN+rVV10's lowest spin state and any of another total within 0.4 eV, and not their own minima or saddles. D3 is added by the library dftd3, with no three-body term. Each value under energies includes the change that r²SCAN+rVV10 gave on a shifted 2×2 k-mesh. The periodic cell is neutral, with one guest, and the sheet free-standing, with no substrate or field. Spin is collinear, with no spin–orbit coupling. Energies are static, with no zero-point or thermal terms, except where they say so.", "search": "The learned potential PET-MAD-S 1.6 proposed the structures: it dropped the atom on up to ten spots of each face (or of one, where they're alike) and put it at 16 random places in the sheet, all within 2.4 Å of the defect's middle, and relaxed 9 ways through, of which 1 had its minima relaxed in DFT. The minima and tops given here were then relaxed in r²SCAN+rVV10, with every atom free and the cell fixed, by our own optimiser. A hop's images were roughly relaxed across it, each with a spring to its proposed place, and its saddle was then converged with no spring. A saddle's order was tested only in the guest's own vibrations. The atom was also dropped into the widest channel in r²SCAN+rVV10 itself, and straight over the potential's best landing if that lay within the sheet and no other drop had reached it. The path is the lowest over all those hops, which may be joined through copies by symmetry. Hops that looked far lower than the highest weren't climbed. No path was tried on which the atom stays behind in place of one of the sheet's, or carries one away, so a lower route may exist.", "lab_check": "This kind missed its only measured barrier: r²SCAN+rVV10 gives 4.2 eV for H through flat graphene, four times the 1.0 eV that one lab infers for it (Sun et al., arXiv:1912.09220), perhaps of another process. H's binding to graphene is within 3% of a value inferred from its lifetime on graphite, and Si's bond in graphene's vacancy within 4% of its imaged length. Six of seven observed sites or moments are right. The exception is H on h-BN, which is seen on B in a thin film, and here rests unbonded. Nothing is checked for the chalcogenides, or for a barrier at a defect.", "known_errors": "The search can miss a lower path or minimum. Two random cases that were searched again, harder and from another seed, gave the same within 1 meV, which is too few to say how often. The cell's size is still untested for atoms. The other functionals are at the main one's lattice constant, so part of their spread is strain. In graphene and h-BN, RPBE gains about 0.8 eV for each Å by which the sheet's bonds lengthen in all, which can be most of a low barrier, and rev-vdW-DF2 a third of that. ", "definitions": "A minimum counts if the guest has pulled none of the sheet's atoms from its place and lies within 3.2 Å of the defect's axis, or else only where no other was found. A landing is the lowest such one that an atom dropped from that side relaxed into, which can lie within the sheet, or any lower one on the paths at over 2.1 Å from the middle on that side, if the way from there has the same top. A barrier is the path's top over that landing, so it leaves out the energy to get away again afterwards. The binding energy is the free atom's and the empty sheet's, less that of the deepest minimum that counts, which needn't lie on the path. A height is over the sheet's middle plane, as that lies about the atom.", "doubts": ["Some of these results are doubtful; see the notes after them."], "empty_sheet": {"cell": "Mo27S53", "lattice_constant_A": 3.176, "faces_are_alike": false, "widest_straight_channel_radius_to_the_nuclei_A": 1.77, "cell_moment_muB": 0, "gap_between_the_cells_levels_at_Γ_eV": {"r²SCAN+rVV10": 1.26, "HSE06+D3(BJ)": 1.72}, "about": "It was relaxed from the lowest form that an earlier search, in our DFT code, had found from starts near the plain cut. One whose atoms have hopped to other sites could be lower.", "largest_move_as_the_opening_relaxed_A": 0.1}, "free_atom_moment_muB": {"r²SCAN+rVV10": 2.0, "HSE06+D3(BJ)": 2.0, "rev-vdW-DF2": 2.0, "RPBE+D3(0)": 2.0}, "outcome": "In r²SCAN+rVV10 the top lies 2.4 eV under the free atom, so the barrier and any rate are only those of moving between two bound sites, and not of getting free.", "energies": {"barrier_from_above_eV": {"r²SCAN+rVV10": 4.42, "HSE06+D3(BJ)": 4.21, "rev-vdW-DF2": 4.32, "RPBE+D3(0)": 4.37}, "barrier_from_below_eV": {"r²SCAN+rVV10": 0.83, "HSE06+D3(BJ)": 0.55, "rev-vdW-DF2": 0.8, "RPBE+D3(0)": 0.99}, "binding_energy_eV": {"r²SCAN+rVV10": 6.79, "HSE06+D3(BJ)": 7.0, "rev-vdW-DF2": 6.95, "RPBE+D3(0)": 6.62}, "top_over_the_free_atom_eV": {"r²SCAN+rVV10": -2.37, "HSE06+D3(BJ)": -2.79, "rev-vdW-DF2": -2.63, "RPBE+D3(0)": -2.26}}, "agreement": {"barrier_from_above": "The 4 functionals span 0.21 eV (5% of r²SCAN+rVV10's value), and agree on the sign.", "binding_energy": "The 4 functionals span 0.38 eV (6% of r²SCAN+rVV10's value), and agree on the sign.", "top_over_the_free_atom": "The 4 functionals span 0.53 eV (22% of r²SCAN+rVV10's value), and agree on the sign."}, "the_guest's_vibrations_per_cm": {"about": "Harmonic, and negative where imaginary. The sheet is held still, so the top's lowest, which is taken as the one along the path, can be real. Those under about 100, or 200 for H, are within the noise.", "at_the_landing_from_above": [560, 621, 623], "at_the_top": [394, 598, 805]}, "what_zero_point_energy_would_add_to_the_barrier_eV": -0.02, "rates": {"about": "Passages a second of an atom at the upper landing, by harmonic transition-state theory with no tunnelling: the prefactor times exp(−barrier/kT). The prefactor has only the guest's own vibrations and zero-point energy, with the sheet held still and soft or imaginary modes taken as at least 50 cm⁻¹, so it's rough, by a factor of ten or more. It leaves out getting away on the far side, and the atom's leaving, pairing or etching the sheet by easier ways.", "at_25_C": {"log10_of_the_prefactor_per_s": 13.2, "log10_of_the_rate_per_s": {"r²SCAN+rVV10": -61.5, "HSE06+D3(BJ)": -58.0, "rev-vdW-DF2": -59.9, "RPBE+D3(0)": -60.7}, "spread_in_decades": 3.5}, "at_400_C": {"log10_of_the_prefactor_per_s": 13.1, "log10_of_the_rate_per_s": {"r²SCAN+rVV10": -20.0, "HSE06+D3(BJ)": -18.4, "rev-vdW-DF2": -19.2, "RPBE+D3(0)": -19.6}, "spread_in_decades": 1.6}}, "landing_from_above": {"height_A": 0.82, "nearest_neighbours_A": {"Mo": [2.02, 2.02, 2.02]}, "moment_in_the_guest's_paw_sphere_muB": 0.0, "guest_bader_charge_e": -0.85, "largest_move_of_a_sheet_atom_A": 0.06, "cell_moment_muB": 0, "gap_between_the_cells_levels_at_Γ_eV": {"r²SCAN+rVV10": 1.17, "HSE06+D3(BJ)": 1.57}}, "landing_from_below": {"height_A": -1.44, "nearest_neighbours_A": {"S": [1.78, 1.78, 1.86], "Mo": [2.0]}, "moment_in_the_guest's_paw_sphere_muB": 0.0, "guest_bader_charge_e": -0.53, "largest_move_of_a_sheet_atom_A": 0.68, "sheet_bonds_opened": ["Mo–S from 2.39 to 3.06 Å", "Mo–S from 2.39 to 3.06 Å"], "cell_moment_muB": 0, "gap_between_the_cells_levels_at_Γ_eV": {"r²SCAN+rVV10": 1.24, "HSE06+D3(BJ)": 1.82}}, "top_of_the_path": {"height_A": 0.08, "nearest_neighbours_A": {"S": [1.79, 1.8], "Mo": [2.12, 2.19]}, "moment_in_the_guest's_paw_sphere_muB": 0.0, "guest_bader_charge_e": -0.76, "largest_move_of_a_sheet_atom_A": 1.13, "sheet_bonds_opened": ["Mo–S from 2.40 to 3.31 Å", "Mo–S from 2.39 to 3.28 Å"], "sheet_bonds_made": ["Mo–S from 3.90 to 2.54 Å"], "cell_moment_muB": 0, "gap_between_the_cells_levels_at_Γ_eV": {"r²SCAN+rVV10": 0.57, "HSE06+D3(BJ)": 1.06}, "energy_of_deforming_the_sheet_alone_eV": 4.94}, "path": {"about": "From above to below, in r²SCAN+rVV10 on the quicker settings and the coarser mesh. Energies count from the landing from above, and the images' include the smearing's entropy. Images are only roughly relaxed, on springs, and can lie a few per cent over a saddle. Of two humps in a hop that mirror each other only one was climbed.", "steps": [{"minimum_eV": 0.0, "height_A": 0.82, "nearest_neighbours_A": {"Mo": [2.02, 2.02, 2.02]}}, {"hop": "climbed", "top_eV": 4.2, "images_height_A": [0.82, 0.7, 0.65, 0.76, 0.9, 0.9, 0.56, 0.36, 0.08, -0.02, -0.23, -0.6, -0.94], "images_eV": [0.0, 0.92, 2.68, 2.72, 3.17, 2.86, 3.7, 4.04, 4.2, 3.93, 3.6, 3.61, 3.16], "images_cell_moment_muB": [0.0, 0.0, 2.0, 0.0, 0.0, 0.0, 0.0, 0.0, 0.0, 0.0, 0.0, 0.0, 0.0], "its_dips_relaxed": [{"minimum_eV": 2.84, "height_A": 0.92, "nearest_neighbours_A": {"S": [1.71], "Mo": [1.98, 2.19, 2.4]}}]}, {"minimum_eV": 3.16, "height_A": -0.94, "nearest_neighbours_A": {"S": [1.73, 1.78], "Mo": [1.99, 2.41, 2.44]}}, {"hop": "climbed", "top_eV": 4.16, "images_height_A": [-0.94, -1.21, -1.41, -1.58, -1.44], "images_eV": [3.16, 3.43, 4.16, 3.83, 3.41], "images_cell_moment_muB": [0.0, 0.0, 0.0, 0.0, 0.0]}, {"minimum_eV": 3.41, "height_A": -1.44, "nearest_neighbours_A": {"S": [1.78, 1.78, 1.86], "Mo": [2.0]}}], "crosses_this_far_from_the_axis_A": 2.1}, "structures": {"about": "Cartesian positions in Å, from r²SCAN+rVV10, of the guest and then of 24 of the sheet's atoms about its way.", "cell": [[14.29, 8.25, 0.0], [-14.29, 8.25, 0.0], [0.0, 0.0, 17.0]], "empty": ["Mo 3.14 -1.81 -0.03", "Mo 1.53 0.89 -0.08", "S 3.08 0.00 1.52", "S 3.17 0.02 -1.60", "Mo -1.53 0.89 -0.08", "S 0.00 0.00 -1.66", "S -1.54 2.67 1.52", "S -1.60 2.73 -1.60", "Mo 0.00 3.63 -0.03", "S 1.54 2.67 1.52", "S 1.60 2.73 -1.60", "Mo -1.58 -4.57 0.00", "Mo -3.14 -1.81 -0.03", "S -1.54 -2.67 1.52", "S -1.56 -2.75 -1.60", "Mo 1.58 -4.57 0.00", "Mo 0.00 -1.77 -0.08", "S 1.54 -2.67 1.52", "S 1.56 -2.75 -1.60", "S -4.72 -2.73 1.55", "S -4.76 -2.75 -1.56", "Mo -4.74 0.92 0.00", "S -3.08 0.00 1.52", "S -3.17 0.02 -1.60"], "landing_from_above": ["C 0.00 0.00 0.79", "Mo 3.18 -1.84 -0.02", "Mo 1.59 0.92 -0.07", "S 3.14 0.00 1.53", "S 3.21 -0.01 -1.59", "Mo -1.59 0.92 -0.08", "S 0.00 0.00 -1.70", "S -1.56 2.72 1.53", "S -1.59 2.79 -1.59", "Mo 0.00 3.67 -0.02", "S 1.56 2.72 1.53", "S 1.59 2.79 -1.59", "Mo -1.60 -4.58 0.00", "Mo -3.18 -1.84 -0.02", "S -1.57 -2.71 1.53", "S -1.62 -2.77 -1.59", "Mo 1.60 -4.58 0.00", "Mo 0.00 -1.83 -0.08", "S 1.57 -2.71 1.53", "S 1.62 -2.77 -1.59", "S -4.76 -2.75 1.56", "S -4.78 -2.76 -1.56", "Mo -4.76 0.91 0.00", "S -3.14 0.00 1.53", "S -3.21 -0.01 -1.59"], "landing_from_below": ["C 0.00 -1.95 -1.46", "Mo 3.14 -1.81 -0.03", "Mo 1.61 0.83 -0.07", "S 3.14 -0.01 1.53", "S 3.22 0.01 -1.61", "Mo -1.61 0.83 -0.07", "S 0.00 -0.11 -1.70", "S -1.56 2.63 1.53", "S -1.59 2.72 -1.58", "Mo 0.00 3.60 -0.01", "S 1.56 2.63 1.53", "S 1.59 2.72 -1.58", "Mo -1.55 -4.57 0.01", "Mo -3.14 -1.81 -0.03", "S -1.59 -2.66 1.63", "S -1.55 -2.78 -1.77", "Mo 1.55 -4.57 0.01", "Mo 0.00 -1.34 0.44", "S 1.59 -2.66 1.63", "S 1.55 -2.78 -1.77", "S -4.73 -2.72 1.54", "S -4.74 -2.75 -1.57", "Mo -4.78 0.92 -0.01", "S -3.14 -0.01 1.53", "S -3.22 0.01 -1.60"], "top_of_the_path": ["C -1.12 -1.76 0.13", "Mo 3.35 -1.99 0.00", "Mo 1.56 1.22 -0.29", "S 2.81 -0.05 1.42", "S 3.20 -0.06 -1.60", "Mo -1.51 0.89 -0.14", "S 0.04 0.13 -1.77", "S -1.49 2.66 1.46", "S -1.64 2.73 -1.65", "Mo -0.02 3.70 -0.14", "S 1.55 2.82 1.43", "S 1.61 2.99 -1.83", "Mo -1.63 -4.69 0.09", "Mo -3.31 -1.86 0.05", "S -1.62 -2.75 1.54", "S -1.55 -2.73 -1.33", "Mo 1.57 -4.63 0.06", "Mo 0.89 -1.10 0.14", "S 1.66 -2.81 1.66", "S 1.62 -2.74 -1.47", "S -4.85 -2.77 1.63", "S -4.83 -2.79 -1.53", "Mo -4.76 0.89 0.02", "S -3.09 0.03 1.55", "S -3.20 -0.03 -1.57"]}, "notes_on_the_results": {"doubts": ["1 of the proposed minima didn't relax in DFT, and could be lower."]}, "run_times": ["r²SCAN+rVV10 relaxations of the perfect sheet's unit in VASP, at eight lattice constants (3 atoms): 1,317 s on 8 vCPUs (AMD EPYC).", "r²SCAN+rVV10 relaxation in VASP, with any trials of other spin states, 11 runs (80 to 81 atoms): 375 to 22,156 s each on 32 vCPUs (AMD EPYC, Intel Xeon).", "a search for resting places and paths, by the learned potential PET-MAD-S 1.6 (81 atoms): 709 s on 8 vCPUs (Intel Xeon).", "r²SCAN+rVV10 relaxation of one image across its path, in VASP, 14 runs (81 atoms): 1,261 to 7,884 s each on 16 vCPUs (AMD EPYC, Intel Xeon).", "r²SCAN+rVV10 search for a saddle in VASP, with the guest's vibrations and any trials of other spin states there, 3 runs (81 atoms): 2,337 to 3,272 s each on 32 vCPUs (AMD EPYC).", "single points in VASP, with any trials of other spin states, by r²SCAN+rVV10, rev-vdW-DF2, RPBE+D3(0), 4 runs (80 to 81 atoms): 4,031 to 8,219 s each on 16 vCPUs (AMD EPYC).", "single points in VASP, with any trials of other spin states, by r²SCAN+rVV10, HSE06+D3(BJ), 4 runs (80 to 81 atoms): 2,617 to 8,806 s each on 32 vCPUs (AMD EPYC, Intel Xeon).", "single points in VASP, with any trials of other spin states, by r²SCAN+rVV10 (80 atoms): 7,570 s on 16 vCPUs (Intel Xeon).", "the guest's vibrations by finite differences, in r²SCAN+rVV10, in VASP (81 atoms): 1,164 s on 16 vCPUs (Intel Xeon).", "single points in VASP, with any trials of other spin states, by r²SCAN+rVV10, rev-vdW-DF2, RPBE+D3(0) (1 atoms): 665 s on 8 vCPUs (Intel Xeon).", "single points in VASP, with any trials of other spin states, by r²SCAN+rVV10, HSE06+D3(BJ) (1 atoms): 413 s on 8 vCPUs (AMD EPYC).", "single points in VASP, with any trials of other spin states, by r²SCAN+rVV10 (1 atoms): 150 s on 8 vCPUs (AMD EPYC)."]}